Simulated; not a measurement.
{"material": "an amorphous solid of 80.0% TeO₂, 20.0% WO₃ by moles", "nominal_atomic_percent": {"O": 68.75, "Te": 25.0, "W": 6.25}, "how_its_cells_were_made": "The learned potential PET-MAD-S 1.6 cooled 6 melts of about 100 atoms (starting temperature 2700 to 3100 K) at 59 to 68 K/ps, with its pressure corrected to DFT's, to 45% of their starting temperature, and then to 300 K in a few ps. VASP, in r²SCAN+rVV10 without spin, then relaxed each glass's atoms and volume at 0 K. Springs kept the hot anions from pairing. So fast a quench leaves more disorder than a real glass has, and the composition may really crystallise or unmix.", "cell": "Number 2 of 6. One cell's values scatter about the glass's.", "atoms_in_the_cell": {"O": 68, "Te": 25, "W": 6}, "structure": {"method": "A learned potential's quench, last relaxed in r²SCAN+rVV10 by our DFT code.", "cubic_cell_side_angstrom": 11.538, "positions_angstrom": {"O": [[1.49, 6.72, 2.31], [7.6, 9.57, 7.83], [9.1, 0.69, 2.5], [5.73, 4.38, 5.49], [3.29, 0.28, 5.32], [4.83, 7.63, 0.86], [3.32, 4.36, 2.92], [6.93, 1.99, 10.3], [8.5, 2.51, 0.89], [11.48, 0.22, 1.91], [11.4, 3.28, 8.69], [10.73, 4.48, 11.36], [8.2, 0.11, 11.47], [7.82, 9.92, 4.94], [5.43, 10.59, 6.57], [5.95, 4.02, 0.63], [0.55, 0.3, 5.31], [6.38, 9.36, 11.1], [11.4, 6.37, 4.53], [1.61, 4.44, 0.61], [9.69, 5.01, 6.34], [2.19, 10.4, 3.67], [9.1, 0.8, 8.92], [9.63, 0.27, 5.53], [0.59, 11.25, 8.05], [0.34, 8.89, 2.39], [0.91, 4.75, 6.36], [6.65, 8.1, 3.27], [0.11, 6.89, 11.5], [9.29, 8.09, 3.61], [7.86, 3.19, 5.83], [10.86, 2.67, 5.34], [10.46, 1.47, 11.25], [3.11, 9.14, 7.89], [6.11, 7.99, 5.92], [6.85, 3.28, 3.2], [4.77, 9.72, 2.2], [10.16, 9.58, 7.83], [5.65, 5.76, 2.66], [4.54, 2.3, 4.09], [7.48, 10.23, 1.85], [7.7, 6.06, 4.72], [7.04, 1.0, 4.58], [3.74, 4.43, 10.28], [8.09, 7.58, 0.82], [5.46, 1.84, 6.55], [5.34, 0.2, 0.22], [3.08, 0.67, 10.25], [9.05, 3.47, 9.69], [9.7, 4.42, 3.64], [2.12, 1.7, 3.2], [0.9, 5.44, 9.11], [8.84, 9.13, 10.17], [9.93, 9.7, 0.97], [2.44, 7.66, 4.69], [3.53, 2.53, 0.75], [2.78, 11.32, 1.35], [2.6, 7.71, 10.25], [1.09, 10.71, 10.92], [5.38, 0.34, 8.94], [8.86, 7.78, 6.31], [5.79, 4.27, 8.39], [1.41, 2.11, 7.0], [0.22, 8.72, 9.73], [3.95, 6.42, 8.24], [0.26, 9.15, 4.9], [0.78, 4.05, 3.65], [6.98, 7.24, 8.45]], "Te": [[11.17, 1.26, 6.72], [7.07, 4.69, 1.94], [10.59, 4.86, 9.51], [10.3, 1.92, 1.57], [1.21, 8.5, 11.37], [2.36, 7.54, 8.3], [10.54, 10.24, 2.7], [0.21, 5.48, 1.3], [7.58, 5.0, 6.33], [3.46, 0.29, 3.26], [7.87, 11.5, 6.01], [7.35, 0.6, 1.56], [10.95, 10.52, 9.31], [3.62, 4.39, 0.84], [4.66, 9.64, 0.31], [5.86, 8.69, 7.62], [4.92, 7.58, 2.78], [1.8, 0.8, 0.11], [8.86, 8.11, 8.26], [4.36, 0.44, 7.24], [1.57, 3.88, 7.88], [1.73, 10.38, 5.56], [5.16, 5.49, 9.55], [2.46, 3.35, 4.2], [4.91, 1.52, 10.41]], "W": [[8.7, 1.8, 10.3], [10.8, 4.45, 4.96], [8.16, 9.21, 0.32], [7.93, 8.02, 4.7], [6.09, 2.69, 4.89], [0.91, 7.66, 3.87]]}}, "density": {"method": "The volume that VASP's r²SCAN+rVV10 gave after the learned potential's quench.", "known_error": "It was 4% from the measured density (root mean square) in 45 oxide glasses and dense films.", "g_per_cm3": 5.82}, "thermal_conductivity": {"method": "Calculated by the harmonic theory of Allen and Feldman, in r²SCAN+rVV10 without spin, by our plane-wave PAW DFT code. That relaxed the cell's atoms again at its volume, to 0.003 eV/Å, and found its force constants by perturbation theory, at 500 eV and Γ. They were interpolated to 4×4×4 wavevectors, with the long-ranged forces of the Born charges. A mode's diffusivity sums its couplings to the others by the heat flux, and we gave that sum's delta function a Gaussian's standard deviation of 0.97 meV, which is four spacings of the lower half of the modes. The modes have Bose–Einstein statistics, and the structure is frozen at every temperature. Anharmonicity, the long free paths of sound waves, any electrons' heat and a film's interfaces are left out.", "known_error": "It usually reads low, and it failed its check on films. For about 55 bulk oxide glasses at room temperature, it gave a median 0.8 of the measured value, and 0.65 to 1.1 for eight in ten. About a quarter of those were measured as diffusivities, which we multiplied by our own heat capacities. For 19 oxide and nitride films the median was 0.8 too, but that range was 0.5 to 1.6, and it predicted the changes between one laboratory's films no better than assuming none. In–Zn and In–Ga–Zn oxides read 0.45 to 0.75, and no oxide of Hf or Zr could be checked. Other temperatures are nearly unchecked, and the cold values can be much lower still, as Si₃N₄'s was at 100 K.", "at_300_k_w_per_m_k": 0.453, "along_x_y_and_z_at_300_k_w_per_m_k": [0.447, 0.496, 0.415], "by_temperature_w_per_m_k": {"100 K": 0.251, "150 K": 0.326, "200 K": 0.381, "250 K": 0.422, "300 K": 0.453, "400 K": 0.492, "500 K": 0.515, "600 K": 0.529}}, "dielectric_response": {"method": "Perturbation theory in r²SCAN+rVV10 by our DFT code, on a shifted 2×2×2 mesh, with the ions' part from the harmonic modes at Γ. One soft mode can dominate that part in a cell.", "known_error": "These weren't themselves checked against measurements. In 356 oxide cells both constants were a median 2% above those of a method in VASP, whose static constant erred by about 25% against measured oxides. That one was 1.6 to 1.8 times too high for five of nine films with much La or Zr, and only 0.4 to 0.6 of the four highest measured constants, those of Nb₂O₅, SrTa₂O₆, LaLuO₃ and a bismuth borate.", "electronic_dielectric_constant": 4.5, "static_dielectric_constant": 20.4, "mean_born_charges_e": {"O": -2.2, "Te": 4.43, "W": 6.48}}, "run_times": ["r²SCAN+rVV10 relaxation, perturbation theory with a field and Allen–Feldman sums in our DFT code (99 atoms): 730 s on 16 vCPUs (AMD EPYC)."]}